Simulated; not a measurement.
{"kind": "a ferroelectric domain wall's energy and its barrier to moving", "material": "ZnS", "phase": "wurtzite (P6₃mc), whose non-polar parent has flat hexagonal layers. That phase is assumed, and needn't be the stable one, nor switch in practice", "condition": "a bulk crystal strained across its polar axis, by +2% in both directions, with c relaxed, as in a film", "wall": "180° wall on (11-20), the armchair inversion boundary", "method": "Plane-wave PAW DFT at 0 K, with no applied field and no zero-point energy, in our DFT code, whose builds are named with the runs below. The main method is r²SCAN+rVV10, on whose forces the structures were relaxed. The periodic cell has 60 sites and two walls, and is 29 Å long. Its first two vectors are the single domain's, and its third was free, under that domain's own stress, so that the energies are enthalpies. The two domains were joined at a plane and relaxed, from 3 starts. The learned potential PET-MAD then relaxed 15 shaken or shifted copies of one wall, and DFT tried 1 of the other forms that it found. The step is a climbing elastic band of 7 images, on which one wall moves by 1.93 Å to its next like place, everywhere at once. PET-MAD relaxed 4 starting paths, and DFT 2 of them, with steps that the potential proposed. All that was done again in r²SCAN and PBEsol, each from its own relaxed crystal. The values in LDA and HSE06 are single points on the main method's structures, stretched to each one's own lattice, which tend to agree better than separate relaxations would. Our DFT code's energies are on a 3×3×1 k-mesh through Γ, where the relaxations had it shifted, at a cutoff of 360 eV (300 in HSE06). Its search for lower electronic states was on for each of those points, which were closed shells, without spin. A real wall moves far more easily, by small nuclei and with the help of heat.", "numerical_checks": "In a few early wurtzites and PbTiO₃, VASP's wall energies and barriers on the same structures lay within 3% of these. In 19 walls a search three times as wide changed no energy by over 0.1%, and lowered no barrier by over 3.4 mJ/m² (7%). In short cells of 17 wurtzites and PbTiO₃ the RPA's wall energies lay 3 to 14% over r²SCAN's, and its barriers within 9%. In AgI, CuI and CuBr its energies were 25 to 290% higher, and its barriers up to 41%. In nine fluorites its energies lay within 3%, but for the Pbca wall's, which were about 10 mJ/m² (35 to 71%) lower, and its barriers were up to 54% higher. In longer cells GaN's values moved by under 1%, and the energy and barrier of PbTiO₃'s 90° wall by 1.5 and 11%.", "series": ["The 180° wall on (11-20), the armchair inversion boundary, in bulk ZnS that is strained across its polar axis, changing the biaxial strain"], "lab_check": "No measured barrier or binding energy was found, nor any directly measured wall energy, so those are unchecked. The main method met five of six marks on walls' structure and gap, which were set beforehand. At GaN's (10-10) wall one domain's Ga layers lie 7.5 pm along c from the other's N layers, against a measured 8 ± 1 (7% less), and the wall expands by 4.7 pm, against 0 ± 4, which is the miss (1.7% of the planes' spacing; Labat et al., doi:10.1021/acsnano.5b03857). That plane is lower than (11-20), as is seen. The gap there is unchanged within 0.4%, where luminescence suggests a fall of 0.55% (arXiv:1607.04036). That met its mark only barely, so small changes of a gap shouldn't be trusted. In GaN with 31% Sc, the steps between facing columns are 2% larger for the metals, and 15% smaller for N, than those imaged in a film that its authors modelled at that share (arXiv:2312.08645).", "wall_energy_mJ_per_m2": {"r²SCAN+rVV10": 168.2, "r²SCAN": 152.2, "PBEsol": 153.1, "LDA": 176.4, "HSE06": 135.6}, "barrier_to_one_step_mJ_per_m2": {"r²SCAN+rVV10": 118.1, "r²SCAN": 117.1, "PBEsol": 121.4, "LDA": 131.1, "HSE06": 114.2}, "agreement": "The methods agree on the sign of the wall's energy, and span 23% of the largest value. The methods agree on the sign of the barrier, and span 13% of the largest value.", "frame": "The wall lies in the xy plane, with the domain A above it and B below, and a step moves it upwards, so that B grows. From the non-polar parent, A's cations are shifted against its anions towards +x, and B's towards −x, and at a 90° wall both towards +z as well. A row is a line of atoms along x.", "in_r²SCAN+rVV10": {"single_domain": {"lattice_Å": {"a": 3.867, "c": 6.152}, "tensile_stress_GPa": {"a": 3.1, "c": 0.0}, "change_of_polarisation_as_the_wall_passes_by_Berry_phases_µC_per_cm2": 122.0}, "expansion_across_the_wall_pm": 9, "offset_of_A's_cation_lattice_from_B's_along_x_and_y_pm": [102, 0], "rows_across_the_wall": {"columns": "element, height above the wall (Å), shift along x (Å) from the middle of its three anions in the basal plane and the two along c", "rows": ["Zn -6.8 -0.738", "Zn -6.8 -0.738", "Zn -4.8 -0.741", "Zn -4.8 -0.741", "Zn -2.9 -0.737", "Zn -2.9 -0.736", "Zn -1.0 -0.634", "Zn -1.0 -0.634", "Zn 1.0 0.634", "Zn 1.0 0.634", "Zn 2.9 0.737", "Zn 2.9 0.737", "Zn 4.8 0.741", "Zn 4.8 0.741", "Zn 6.8 0.738", "Zn 6.8 0.739"]}, "bonds_and_charges": {"about": "An ion's neighbours are the counter-ions within 1.27 times the mean of its three shortest bonds.", "in_a_domain": {"Zn": {"ions_by_number_of_neighbours": {"4": 2}, "shortest_mean_longest_bond_Å": [2.337, 2.348, 2.352], "least_and_most_Bader_charge": [0.98, 0.98]}, "S": {"least_and_most_Bader_charge": [-0.98, -0.98]}}, "within_2.9_Å_of_the_wall": {"Zn": {"ions_by_number_of_neighbours": {"4": 6}, "shortest_mean_longest_bond_Å": [2.32, 2.348, 2.382], "least_and_most_Bader_charge": [0.98, 0.98]}, "S": {"least_and_most_Bader_charge": [-0.99, -0.97]}}, "the_same_at_the_top_of_the_step": {"Zn": {"ions_by_number_of_neighbours": {"3": 1, "4": 5}, "shortest_mean_longest_bond_Å": [2.296, 2.34, 2.416], "least_and_most_Bader_charge": [0.98, 0.99]}, "S": {"least_and_most_Bader_charge": [-1.03, -0.97]}}}, "step": {"wall's_area_in_the_cell_Å2": 41.2, "images'_energies_meV": [0, 52, 222, 303, 213, 303, 201, 36, 0], "share_of_the_step's_dipole_by_formal_charges": [0.0, 0.06, 0.18, 0.31, 0.51, 0.69, 0.84, 0.96, 1.0], "furthest_move": "Zn, by 1.00 Å", "order": "The cell's 2 moving rows go one after another."}}, "in_r²SCAN": {"lattice_Å": {"a": 3.883, "c": 6.175}, "tensile_stress_GPa": {"a": 3.0, "c": 0.0}, "change_of_polarisation_as_the_wall_passes_by_Berry_phases_µC_per_cm2": 121.1}, "in_PBEsol": {"lattice_Å": {"a": 3.858, "c": 6.133}, "tensile_stress_GPa": {"a": 3.0, "c": 0.0}, "change_of_polarisation_as_the_wall_passes_by_Berry_phases_µC_per_cm2": 122.8}, "band_edges": {"about": "On the k-mesh, with the potentials lined up in the middles of the domains.", "r²SCAN+rVV10": {"gap_of_a_single_domain_eV": 2.669, "gap_of_the_cell_with_walls_eV": 2.655, "shifts_of_its_valence_and_conduction_edges_eV": [0.03, 0.02]}, "HSE06": {"gap_of_a_single_domain_eV": 3.216, "gap_of_the_cell_with_walls_eV": 3.2, "shifts_of_its_valence_and_conduction_edges_eV": [0.04, 0.02]}}, "structure_in_r²SCAN+rVV10": {"about": "The atoms within 5.5 Å of the plane where the domains were joined, in Å.", "cell": [[6.152, 0.0, 0.0], [0.0, 6.698, 0.0], [-0.001, 3.348, 29.183]], "atoms": ["Zn -0.443 2.129 -4.878", "Zn 2.633 4.347 -4.878", "S 0.297 4.360 -4.871", "S 3.373 2.116 -4.871", "Zn -0.440 5.483 -2.935", "Zn 2.636 0.993 -2.935", "S 0.302 1.010 -2.946", "S 3.378 5.466 -2.947", "Zn -0.434 2.165 -1.054", "Zn 2.642 4.311 -1.054", "S 0.280 4.372 -1.007", "S 3.356 2.104 -1.007", "Zn 0.572 5.514 1.063", "Zn 3.647 0.962 1.064", "S -0.143 1.022 1.016", "S 2.933 5.454 1.016", "Zn 0.577 2.134 2.944", "Zn 3.653 4.342 2.945", "S -0.165 4.359 2.956", "S 2.911 2.117 2.957", "Zn 0.580 5.477 4.888", "Zn 3.656 0.999 4.888", "S -0.159 1.010 4.880", "S 2.916 5.466 4.880"]}, "run_times": ["r²SCAN+rVV10 relaxation of the unit cell in our DFT code, with starts or steps proposed by the learned potential PET-MAD, and its Berry phases, 2 runs (4 atoms): 22 to 38 s each on 8 vCPUs (AMD EPYC).", "r²SCAN+rVV10 relaxations and elastic bands of a clean wall in our DFT code, with starts or steps proposed by the learned potential PET-MAD (60 atoms): 457 s on 16 vCPUs (AMD EPYC).", "r²SCAN+rVV10 single points in our DFT code, with a search for lower electronic states (60 atoms): 33 s on 16 vCPUs (AMD EPYC).", "LDA relaxation of the unit cell in our DFT code, with starts or steps proposed by the learned potential PET-MAD, and its Berry phases, 2 runs (4 atoms): 22 to 25 s each on 8 vCPUs (AMD EPYC).", "LDA single points in our DFT code, with a search for lower electronic states (60 atoms): 20 s on 16 vCPUs (AMD EPYC).", "HSE06 relaxation of the unit cell in our DFT code, with starts or steps proposed by the learned potential PET-MAD, 2 runs (4 atoms): 25 to 27 s each on 8 vCPUs (AMD EPYC).", "HSE06 single points in our DFT code, with a search for lower electronic states (60 atoms): 18 s on one H200.", "r²SCAN relaxation of the unit cell in our DFT code, with starts or steps proposed by the learned potential PET-MAD, and its Berry phases, 2 runs (4 atoms): 19 to 24 s each on 8 vCPUs (AMD EPYC).", "r²SCAN relaxations and elastic bands of a clean wall in our DFT code, with starts or steps proposed by the learned potential PET-MAD (60 atoms): 553 s on 16 vCPUs (AMD EPYC).", "r²SCAN single points in our DFT code, with a search for lower electronic states (60 atoms): 20 s on 16 vCPUs (AMD EPYC).", "PBEsol relaxation of the unit cell in our DFT code, with starts or steps proposed by the learned potential PET-MAD, and its Berry phases, 2 runs (4 atoms): 19 to 27 s each on 8 vCPUs (AMD EPYC).", "PBEsol relaxations and elastic bands of a clean wall in our DFT code, with starts or steps proposed by the learned potential PET-MAD (60 atoms): 410 s on 16 vCPUs (AMD EPYC).", "PBEsol single points in our DFT code, with a search for lower electronic states (60 atoms): 31 s on 16 vCPUs (AMD EPYC)."]}